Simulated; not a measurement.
{"formula": "LuGaO3", "space_group": "P6_3cm", "property": "Pockels effect", "method": {"name": "r²SCAN perturbation theory for χ⁽²⁾, the Raman tensors, the Born charges and the vibrations at Γ, in a clamped cell at 0 K and at low optical frequency", "program": "The DFT code, with our own scripts for combining those by Veithen, Gonze and Ghosez's formula", "known_error": "In our tests on ten bulk crystals with gaps over 1.5 eV in r²SCAN, a main entry was typically 16% from the measured one and 0.6 to 1.3 times it, but three or four times off against films of AlN and GaN, and other entries were rougher."}, "notes": ["r is in Voigt's notation, with x along a and z along c. Symmetry gives the entries that aren't listed, and all change sign in the inverted crystal.", "Each largest value is over all polarisations of the light and directions of the field. The field's sense, which isn't given, is the one that makes r positive, and its parts' signs follow that.", "A field E changes the refractive index n by −n³rE/2.", "The remaining notes are on the crystal's structure and ground state.", "The gap in r²SCAN is typically 20 to 30% too narrow, by our tests."], "structure": {"cell": {"a": 5.933, "c": 11.615}, "sites": [["Lu", "2a", 0, 0, 0], ["Lu", "4b", "1/3", "2/3", 0.0426], ["Ga", "6c", 0.3342, 0, 0.2751], ["O", "2a", 0, 0, 0.2988], ["O", "4b", "1/3", "2/3", 0.2552], ["O", "6c", 0.3048, 0, 0.112], ["O", "6c", 0.3615, 0, 0.4369]], "relaxed_in": "r²SCAN", "starting_structure": "a calculated one from the Materials Project"}, "values": {"largest_r_pm_per_V": 0.83, "largest_n3r_pm_per_V": 6.63, "largest_n3r_over_the_permittivity_along_the_field_pm_per_V": 0.56, "of_the_largest_r": {"light_polarised": "along c", "field": "along c", "electrons_part_pm_per_V": 0.22, "ions_part_pm_per_V": 0.61, "clamped_permittivity_along_the_field": 12.0, "vibrations_that_give_most": [{"frequency_cm-1": 222, "part_pm_per_V": 0.61, "kinetic_energy": "37% on O, 32% on Lu and 31% on Ga"}, {"frequency_cm-1": 118, "part_pm_per_V": 0.21, "kinetic_energy": "97% on Lu"}, {"frequency_cm-1": 298, "part_pm_per_V": -0.21, "kinetic_energy": "80% on O and 14% on Ga"}]}, "r_pm_per_V": {"r33": -0.83, "r51": 0.43, "r13": 0.11}, "electrons_parts_pm_per_V": {"r33": -0.22, "r51": 0.12, "r13": 0.12}, "ions_parts_pm_per_V": {"r33": -0.61, "r51": 0.31, "r13": -0.01}, "refractive_indices_for_light_polarised": {"across c": 1.99, "along c": 1.996}}, "ground_state": {"method": "r²SCAN", "program": "dft", "energy_above_hull_meV_per_atom": 12, "magnetic_order": "none"}, "notes_on_the_results": {"notes": ["The electrons' response keeps r²SCAN's own gap, which is about 3.4 eV on its k-mesh, though a mesh can miss the band edges. The cell is clamped, as above its acoustic resonances, so the part that a piezoelectric strain adds is left out.", "The product n³r is largest for about the same light and field as r.", "The ratio of n³r to the clamped permittivity along the field is largest for about the same light and field as r."]}, "run_times": {"this_property": ["r²SCAN DFPT Raman tensors and χ⁽²⁾ with their ground state (30 atoms, 18 k-points, 32-point k-mesh for the density and further k-points of its own for the field's response): 2.7 min on 16 vCPUs (AMD EPYC).", "r²SCAN DFPT Γ-point phonons, permittivity and Born charges with their ground state (30 atoms, 32 k-points, further k-points of its own for the field's response): 7 s on one H100 GPU.", "Together these used 43 vCPU-minutes and 7 s of an H100."]}}